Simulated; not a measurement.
{"formula": "Mg2Ag2Zn5Al", "space_group": "P4/mbm", "property": "optical response and colour of a metal", "method": {"name": "r²SCAN", "program": "dft", "known_error": "In our tests on 21 metals, its reflectance near 633 nm missed the measured one by 4 percentage points in the median, but by 19 to 28 in copper, TiN and AuAl₂, and in an earlier test by 38 in VN."}, "notes": ["The spectrum is that of independent particles, without local fields or spin–orbit coupling. The free electrons' damping isn't calculated, but taken as 0.1 eV. The transitions between bands are smeared by 0.1 eV, and their lifetimes, which would smooth peaks and dips, are left out.", "A reflectance is a flat surface's at normal incidence, and the colour is that of its mirror reflection in daylight. They and ε are means over polarisations. The film is free-standing and has that mean ε, and the sunlight is AM1.5G. The sphere is far smaller than the wavelength, and a value for a range is a mean over photon energy.", "r²SCAN puts the filled d bands of Ag too high, so any transitions from them begin too low, in a true metal by some tenths of an eV.", "The lowest plasmon is taken as the first energy at which ε₁ rises through zero with an ε₂ under 2, or under 5 if that zero is sharp. The strongest peak of energy loss can lie far higher. Over 8 eV ε₁ often grazes zero, so the plasmon can be many eV wide, and another zero could have counted. Its energy hasn't been tested against measurement."], "values": {"unscreened_plasma_energy_of_free_electrons_eV": 6.02, "least_unscreened_plasma_energy_over_polarisations_eV": 4.85, "polarisation_of_plasmon_and_onset": "along c", "lowest_plasmon_eV": 11.5, "interband_onset_eV": null, "reflectance_percent": {"450 nm": 80, "550 nm": 79, "633 nm": 80, "650 nm": 80}, "permittivity_at_633_nm": {"ε1": -28, "ε2": 22}, "interband_ε2": {"0.5 eV": 128, "0.75 eV": 109, "1 eV": 100, "1.25 eV": 53, "1.5 eV": 34, "2 eV": 21, "3 eV": 8.0, "5 eV": 1.9}, "plasmonic_quality_−ε1/ε2_at_633_nm": 1.2, "colour_CIELAB": {"L*": 91, "a*": 1, "b*": 0, "C*": 1}, "sunlight_absorbed_by_an_opaque_piece_percent": 18, "daylight_through_a_10_nm_film_percent": 16, "width_of_hyperbolic_range_eV": 0.0, "absorption_of_a_small_sphere_in_water_um2_per_um3": {"400 to 700 nm": 7.7, "700 to 1350 nm": 1.7}, "mean_interband_ε2_from_800_to_2500_nm": 84}, "structure": {"cell": {"a": 9.002, "c": 4.151}, "sites": [["Mg", "4g", 0.1792, 0.6792, 0], ["Ag", "4g", 0.3824, 0.8824, 0], ["Zn", "2c", 0, 0.5, 0.5], ["Zn", "8j", 0.0652, 0.1965, 0.5], ["Al", "2a", 0, 0, 0]], "relaxed_in": "r²SCAN", "starting_structure": "a calculated one from the Alexandria database"}, "ground_state": {"method": "r²SCAN", "program": "dft", "energy_above_hull_meV_per_atom": 111, "magnetic_order": "none"}, "notes_on_the_results": {"notes": ["The free electrons' plasma energy is 6.02 eV (4.8 across c and 7.9 along c). The plasmon is given for light polarised along c, where the crystal conducts best. With the transitions between bands, the lowest plasmon lies at 11.50 eV, where that polarisation's ε₁ rises through zero and ε₂, with the free electrons' part, is 0.88.", "For light polarised along c, the ε₂ of the transitions between bands is already over 1 at 0.3 eV, the lowest energy that is looked at, so no onset is given. A clear window, in which it stays under 1 just above the plasmon, is looked for only where the plasmon lies under 5 eV.", "At 633 nm, depending on the polarisation, it reflects 83% across c and 74% along c, a contrast of 9 points.", "The absorption of a small sphere of it in water has no strong, clear peak between 0.5 and 5 eV, but rises to 199 μm² per μm³ by 5 eV. The sphere's plasmon needs ε₁ near −3.5 and a small ε₂."]}, "run_times": {"this_property": ["r²SCAN single point with independent-particle optics (20 atoms, 192 k-points, 96-point k-mesh for the optics, 224 bands, k·p interpolation between the k-points): 3.7 min on 4 vCPUs (Intel Xeon)."]}}